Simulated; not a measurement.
{"formula": "SrO", "space_group": "Fm-3m", "property": "point defect", "of": {"defect": "F on O's site"}, "method": {"name": "HSE06 supercell at one k-point, with the atoms held where r²SCAN left them after a search in PBEsol, and corrected for its size", "program": "VASP 6.6.1, with our DFT code for the band gap and the permittivities, and pydefect 0.10.1 for the correction", "known_error": "Twenty donors' levels were 0.13 eV from measured ones on average, but the eight deeper than 0.1 eV were 0.3 off and the worst 1.2."}, "notes": ["Charges from +1 to −1 were calculated, in a supercell of 54 atoms whose images lie 10.9 Å apart. There, at one mean-value k-point, away from Γ, VASP relaxed seven defect structures with PBEsol, and then, with r²SCAN, the best at each charge that the defect held. A relaxation stops, often at its first step in the second functional, once it is predicted to gain under 4 meV more in the first or 8 meV in the second, and that gain is counted. One that runs out of steps may have up to 50 meV left. The size correction (after Kumagai and Oba) uses a static permittivity of 17.0.", "A DX centre isn't ruled out, since the search has missed that deep state of charge −1 in other such donors. Only the nearest neighbours are listed, so longer bonds may be left out.", "The remaining notes are on the crystal's structure and ground state.", "The gap in r²SCAN is typically 20 to 30% too narrow, by our tests."], "caution": "Some of these results are doubtful; see the notes after them.", "values": {"host_band_gap_eV": 4.8, "stable_charges": [1, 0], "transition_levels": [{"charges": "+1/0", "above_valence_band_eV": 4.77, "below_conduction_band_eV": 0.02, "kind": "shallow donor"}]}, "structure": {"cell": {"a": 5.16}, "sites": [["Sr", "4a", 0, 0, 0], ["O", "4b", 0.5, 0.5, 0.5]], "relaxed_in": "r²SCAN", "starting_structure": "a measured one from the Crystallography Open Database"}, "ground_state": {"method": "r²SCAN", "program": "our DFT code", "energy_above_hull_meV_per_atom": 0, "magnetic_order": "none"}, "notes_on_the_results": {"notes": ["VASP then ran HSE06 on two of the defect's structures and on the perfect cell, with the atoms held. Those are the states that were stable in r²SCAN or might become so, and the hybrid hasn't tested any other charge. The valence-band top is the perfect cell's highest level, moved by r²SCAN's step from its k-point to the true top, and the gap of 4.8 eV is HSE06's by our DFT code.", "As the Fermi level rises through the gap, the defect's charge goes from +1 to 0. (+1/0) is shallow: no deeper state of its electron was found, and a hydrogen-like model with a calculated band mass of 0.51 free-electron masses binds it by roughly 0.024 eV. No negative state was found to be stable in the gap.", "Counting from the valence-band top, the study from r²SCAN's energies, in the same gap, has (+1/0) shallow, about 0.024 eV from the conduction-band bottom by a hydrogen-like model.", "At a charge of +1, it has 6 Sr at 2.67 Å, where O had 6 Sr at 2.58 Å.", "In HSE06 some of the charge is in a band at a charge of 0, so that state is left out.", "These further numbers aren't settled. A state at a charge of 0 isn't counted, since some of the charge is in a band. If it is counted, then by HSE06's own states, at +1 and 0, (+1/0) lies 0.11 eV inside the conduction band. The energy of so spread an electron depends on the cell. At its one k-point, the perfect crystal's lowest empty level lies 0.40 eV above the conduction-band bottom, and the electron gains up to 0.14 eV by exchange with itself.", "A shallow level's depth isn't the hybrid's own, since the model takes its mass and permittivity from the study in r²SCAN. HSE06 often makes so wide a gap too narrow, by a few tenths of an eV or, in the widest, by over 2 eV, so levels may lie further from one edge or both than is given, and one just inside the true gap may be missed.", "The remaining notes are on the crystal's structure and ground state.", "Learned potentials relaxed some other structures of this formula and put them higher, and DFT didn't calculate them, so one may still be lower."]}, "run_times": {"this_property": ["Our DFT code, r²SCAN single point (2 atoms, 7×7×7 k-mesh): 2 s on 4 vCPUs (AMD EPYC).", "Our DFT code, HSE06 single point with band energies (2 atoms, 5×5×5 k-mesh, bands at 2 k-points): 4 s on 16 vCPUs (AMD EPYC).", "Our DFT code, r²SCAN single point with band energies (2 atoms, 8×8×8 k-mesh, bands at 4 k-points): 2 s on 4 vCPUs (AMD EPYC).", "Our DFT code, r²SCAN DFPT Γ-point phonons, permittivity and Born charges with their ground state (2 atoms, 7×7×7 k-mesh, 7×7×7 k-mesh for the density and further k-points of its own for the field's response): 7 s on 4 vCPUs (AMD EPYC).", "pydefect, finite-size charge corrections, 7 runs: 2 s each on 4 vCPUs, summing to 14 s.", "Its runs, timed or not, include those on the perfect crystal, and the semilocal search for the defect's structures."]}}